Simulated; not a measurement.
{"formula": "Zn2Sn2SbAs3", "space_group": "C2", "property": "surface energy and band edges", "of": {"face": "(1 0 0)", "terminations": ["ZnSn, with 2 As at 1.44 Å beneath it as cut", "SbAs, with ZnSn at 1.54 Å beneath it as cut"]}, "method": {"name": "r²SCAN+rVV10 on a slab", "program": "dft"}, "notes": ["The cut breaks 2.8 Sn–As (2.62 Å), 2.8 Sn–Sb (2.78 Å), 2.8 Zn–As (2.45 Å) and 2.8 Zn–Sb (2.61 Å) bonds per nm², for the two new faces together.", "The slab's two sides differ, so its energy and stress are their means, and any pair of numbers is in the order of the terminations.", "The slab is bare and stoichiometric. A learned potential (PET-OMat) chose its cut.", "The values leave out spin–orbit coupling.", "The remaining notes are on the crystal's structure and ground state.", "The ground state's two gaps alone don't show whether spin–orbit coupling has inverted the bands.", "With spin–orbit coupling a gap in r²SCAN+rVV10 is usually too narrow, unless the bands are inverted, so it needn't be nearer the real one than the gap without."], "caution": "Some of these results are doubtful; see the notes after them.", "structure": {"cell": {"a": 13.328, "b": 5.943, "c": 5.956, "beta": 116.46}, "sites": [["Zn", "4c", 0.1314, 0, 0.8672], ["Sn", "4c", 0.1276, 0.4761, 0.3874], ["Sb", "2a", 0, 0.7682, 0], ["As", "2b", 0, 0.2106, 0.5], ["As", "4c", 0.2498, 0.7372, 0.7707]], "relaxed_in": "r²SCAN+rVV10", "starting_structure": "a calculated one from the Open Quantum Materials Database", "slab": {"atoms": 32, "thickness_A": 23.9, "surface_cell": {"a": 5.94, "b": 5.96, "gamma": 90.0}}}, "values": {"mean_surface_energy_J_per_m2": null, "ionisation_energy_eV": null, "electron_affinity_eV": null}, "ground_state": {"method": "r²SCAN+rVV10", "program": "dft", "energy_above_hull_meV_per_atom": 14, "magnetic_order": "none"}, "notes_on_the_results": {"notes": ["As cut, the slab seems to have an electric field inside, from a polar cut or from charge that passes between its sides, and it wasn't relaxed. Another termination of this face needn't have one. Such a field tilts a slab's levels, and makes its energy depend on its thickness. So its figures are unreliable, and none is given as a value.", "The remaining notes are on the crystal's structure and ground state.", "In r²SCAN+rVV10, a gap as narrow as this crystal's is often half the real one, or less."], "on_the_method": {"known_error": "None applies, since it gives no value."}}, "run_times": {"this_property": ["The learned potential PET-OMat, first guess at the structure, which DFT may not use (8 atoms): 7 s on 4 vCPUs (Intel Xeon).", "The learned potential PET-OMat, screening and relaxations of candidate slabs, 4 runs (at most 128 atoms): from 42 s (1 face) to 4.9 min (15 faces) on 16 vCPUs (AMD EPYC), summing to 8.0 min.", "r²SCAN+rVV10 single point, 31 runs: from 24 s (24 atoms, 12 k-points, cell with vacuum) to 4.0 min (64 atoms, 40 k-points, cell with vacuum) on 16 vCPUs, summing to 52 min.", "r²SCAN+rVV10 single point, 7 runs: from 21 s (8 atoms, 150 k-points) to 3.4 min (8 atoms, 1,040 k-points) on 4 vCPUs (Intel Xeon), summing to 7.1 min.", "r²SCAN+rVV10 single point, 4 runs: from 4 s (16 atoms, 90 k-points) to 7 s (32 atoms, 100 k-points, cell with vacuum) on one H100 GPU, summing to 22 s.", "r²SCAN+rVV10 relaxation in a fixed cell (24 atoms, 16 k-points, cell with vacuum, 10 steps): 7 s on one H100 GPU.", "r²SCAN+rVV10 relaxation in a fixed cell, 13 runs (cell with vacuum): from 34 s (24 atoms, 16 k-points, 5 steps) to 6.5 min (48 atoms, 8 k-points, 17 steps) on 16 vCPUs, summing to 36 min.", "HSE06 single point with band energies, 2 runs (8 atoms, 75 k-points): 35 s (bands at 3 k-points) and 45 s (bands at 5 k-points) on 16 vCPUs.", "r²SCAN+rVV10 single point with band energies, 2 runs (8 atoms, bands at 1 k-point): 14 s (75 k-points) and 17 s (5×5×5 k-mesh) on 4 vCPUs (AMD EPYC).", "r²SCAN+rVV10 single point with band energies, 4 runs (64 atoms, cell with vacuum): from 3.5 min (15 k-points, bands at 18 k-points) to 4.5 min (15 k-points, bands at 22 k-points) on 16 vCPUs (AMD EPYC), summing to 16 min.", "HSE06 single point, 2 runs (24 atoms, 12 k-points, cell with vacuum): 20 to 23 min each on 16 vCPUs (AMD EPYC).", "HSE06 single point, 4 runs (48 atoms, 6 k-points, cell with vacuum): 30 to 52 min each on 32 vCPUs (AMD EPYC), summing to 2.5 h.", "Together these used 121 vCPU-hours and 29 s of an H100.", "These runs were for 8 cuts of its faces together."]}}